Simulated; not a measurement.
{"formula": "ScTiCu4ZnGa", "space_group": "P4/mmm", "property": "relaxed structure and formation energy", "method": {"name": "r²SCAN", "program": "dft", "known_error": "On alloys and other crystals with few anions or none in our tests, it missed measured formation enthalpies by 0.05 eV per atom and volumes by 1.5% on average. Its competing phases and elements may have used any of our builds. Put on one zero, their energies agreed within 0.13 meV per atom in nine of ten, but about one magnetic run in fifty ended in another state."}, "notes": ["A learned potential took the relaxation's first steps, and DFT finished it. No distortion of lower symmetry was looked for, except any that an order of spins or orbitals brings, so the crystal may be unstable against one.", "The hull is built from a list of measured and predicted phases of these elements, in the same method. Most of those were relaxed by a learned potential and then loosely by DFT, which in a few left the potential's cell as it was.", "In our tests the cohesive energies of 22 transition metals missed by 0.4 eV per atom on average, and a compound carries its elements' errors in proportion.", "The states at the Fermi level are averaged over about 0.1 eV.", "Our list of phases has no other structure of this formula, so none was compared."], "structure": {"cell": {"a": 4.278, "c": 6.005}, "sites": [["Sc", "1a", 0, 0, 0], ["Ti", "1d", 0.5, 0.5, 0.5], ["Cu", "4i", 0, 0.5, 0.2653], ["Zn", "1b", 0, 0, 0.5], ["Ga", "1c", 0.5, 0.5, 0]], "relaxed_in": "r²SCAN", "before_relaxation": {"source": "a calculated one from the Open Quantum Materials Database", "space_group": "P4/mmm", "cell": {"a": 4.307, "c": 6.065}, "sites": [["Sc", "1a", 0, 0, 0], ["Ti", "1d", 0.5, 0.5, 0.5], ["Cu", "4i", 0, 0.5, 0.2633], ["Zn", "1b", 0, 0, 0.5], ["Ga", "1c", 0.5, 0.5, 0]]}}, "values": {"formation_energy_eV_per_atom": -0.296, "energy_above_hull_meV_per_atom": 14, "cohesive_energy_eV_per_atom": 3.87, "band_gap_eV": 0.0, "states_at_fermi_level_per_eV_per_atom": 0.4, "unenhanced_sommerfeld_coefficient_mJ_per_K2_per_mol_of_atoms": 0.94, "density_g_per_cm3": 7.28, "volume_Å3_per_atom": 13.74, "magnetic_order": "none", "dimensions_of_bonding": 3, "is_polar": false, "nearest_neighbours_Å": {"Cu–Zn": 2.56, "Ti–Cu": 2.56, "Cu–Ga": 2.67, "Sc–Cu": 2.67}, "neighbours": {"Sc": "8 Cu at 2.67 Å, 2 Zn at 3.00 Å and 4 Ga at 3.03 Å", "Ti": "8 Cu at 2.56 Å, 2 Ga at 3.00 Å and 4 Zn at 3.03 Å", "Cu": "2 Ti at 2.56 Å, 2 Zn at 2.56 Å, 2 Sc at 2.67 Å, 2 Ga at 2.67 Å and 5 Cu (1 at 2.82 and 4 at 3.03 Å)", "Zn": "8 Cu at 2.56 Å, 2 Sc at 3.00 Å and 4 Ti at 3.03 Å", "Ga": "8 Cu at 2.67 Å, 2 Ti at 3.00 Å and 4 Sc at 3.03 Å"}, "lowest_mixture_of_other_formulas": [{"formula": "ScCu4Zn", "space_group": "F-43m", "share_of_atoms": 0.375, "formation_energy_eV_per_atom": -0.23, "structure_is_from": "OQMD"}, {"formula": "TiCu2Zn", "space_group": "Fm-3m", "share_of_atoms": 0.25, "formation_energy_eV_per_atom": -0.19, "structure_is_from": "the Materials Project"}, {"formula": "ScCuGa", "space_group": "Imm2", "share_of_atoms": 0.188, "formation_energy_eV_per_atom": -0.561, "structure_is_from": "Alexandria"}, {"formula": "TiCuGa", "space_group": "P6_3/mmc", "share_of_atoms": 0.188, "formation_energy_eV_per_atom": -0.379, "structure_is_by_analogy": true}], "energy_above_that_mixture_meV_per_atom": 14}, "notes_on_the_results": {"notes": ["The formation energy is relative to hcp Sc (ferromagnetic in r²SCAN, unlike the real metal; the moments lower that metal by about 40 meV per Sc atom), ω-Ti (lower in r²SCAN than its usual form), fcc Cu, hcp Zn and α-Ga.", "No lower state came from starting with parallel or opposed spins."]}, "run_times": {"relaxation_and_ground_state": ["The learned potential PET-MAD, first guess at the structure, which DFT may not use (8 atoms): 14 s on 4 vCPUs (AMD EPYC).", "r²SCAN single point, 11 runs: from 8 s (8 atoms, 256 k-points, light settings) to 40 s (16 atoms, 128 k-points, spin-polarised, light settings) on 4 vCPUs (AMD EPYC), summing to 3.5 min.", "r²SCAN relaxation (8 atoms, 360 k-points, 4 steps): 15 s on 4 vCPUs (AMD EPYC).", "r²SCAN relaxation (8 atoms, 768 k-points, 5 steps): 12 s on 16 vCPUs (AMD EPYC).", "r²SCAN single point with band energies (8 atoms, 392 k-points, bands at 193 k-points): 20 s on 4 vCPUs (AMD EPYC).", "Together these used 20 vCPU-minutes."]}}